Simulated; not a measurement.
{"formula": "ZnS", "space_group": "P6_3mc", "property": "spin–orbit splittings at the band edges", "method": {"name": "r²SCAN with spin–orbit coupling", "program": "dft", "known_error": "In our tests on 11 semiconductors with no atom heavier than tellurium, r²SCAN's split-off energies were typically 5% under the measured ones (in Carrier and Wei, arXiv:cond-mat/0403409), while its gaps are usually too narrow, and its spin splittings have had only one test against measurement (Sakano et al., arXiv:1205.3005)."}, "notes": ["The bands, and so the gap, were made self-consistent with spin–orbit coupling, with no atom moved.", "The remaining notes are on the crystal's structure and ground state.", "The gap in r²SCAN is typically 20 to 30% too narrow, by our tests."], "values": {"r²SCAN_gap_without_the_coupling_eV": 2.74, "r²SCAN_gap_with_the_coupling_eV": 2.72, "valence_top_at": "Γ", "conduction_bottom_at": "Γ", "valence_split_off_energy_eV": 0.055, "valence_spin_splitting_meV": 0, "valence_spin_splitting_coefficient_α_eV_Å": "under 0.05", "conduction_spin_splitting_meV": 0, "conduction_spin_splitting_coefficient_α_eV_Å": "under 0.05"}, "measured": ["Measured: band gap 3.85 eV (4H)."], "structure": {"cell": {"a": 3.809, "c": 12.466}, "sites": [["Zn", "2a", 0, 0, 0], ["Zn", "2b", "1/3", "2/3", 0.25], ["S", "2a", 0, 0, 0.1871], ["S", "2b", "1/3", "2/3", 0.4375]], "relaxed_in": "r²SCAN", "starting_structure": "a measured one from the Crystallography Open Database"}, "ground_state": {"method": "r²SCAN", "program": "dft", "energy_above_hull_meV_per_atom": 0, "magnetic_order": "none"}, "notes_on_the_results": {"notes": ["Without the coupling, the valence edge at Γ has three levels within 42 meV. With it, the second pair of levels there lies 19 meV lower than the first, and the third 77 meV lower. That fits one threefold level which the crystal field has split, with a split-off energy of 55 meV, though the levels' orbitals weren't examined.", "Without the coupling, the conduction edge isn't a threefold level that lies clear of the other bands, so it gets no split-off energy.", "Spins at the valence edge: the band's two branches lie within 1 meV of each other. Near Γ they have no splitting that is linear in k, or one with a coefficient under 0.05 eV Å.", "Spins at the conduction edge: the band's two branches lie within 1 meV of each other. Near Γ they have no splitting that is linear in k, or one with a coefficient under 0.05 eV Å."]}, "run_times": {"this_property": ["r²SCAN+SOC single point with band energies (8 atoms, 72 k-points, with a search for the band edges): 51 s on 16 vCPUs (AMD EPYC)."]}}